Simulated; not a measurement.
{"formula": "BaCu2Zn3", "space_group": "Cmcm", "property": "electric field gradients and quadrupole couplings", "method": {"name": "r²SCAN", "program": "dft", "known_error": "In our tests on 74 crystals, 83 quadrupole couplings of various elements lay typically 10% from the measured ones, and within 25% four times in five, though small ones can be far off."}, "notes": ["The gradients are for atoms at rest. Vzz is the tensor's principal value of largest size. A coupling is the size of eQVzz/h, for the isotope's tabulated quadrupole moment Q (Stone, IAEA, INDC(NDS)-0833, 2021). A site's number counts its element's sites in the structure's order."], "caution": "Some of these results are doubtful; see the notes after them.", "structure": {"cell": {"a": 10.556, "b": 8.101, "c": 5.191}, "sites": [["Ba", "4c", 0, 0.1586, 0.25], ["Cu", "8e", 0.2995, 0, 0], ["Zn", "4c", 0, 0.5738, 0.25], ["Zn", "8g", 0.1994, 0.7696, 0.25]], "relaxed_in": "r²SCAN", "starting_structure": "a calculated one from the Alexandria database"}, "values": {"sites": {"Ba": {"Vzz_1e21_V_per_m2": -10.6, "asymmetry": 0.06, "isotope": "137Ba", "quadrupole_coupling_size_MHz": 60.6, "highest_NQR_line_MHz": 30.3}, "Cu": {"Vzz_1e21_V_per_m2": -2.46, "asymmetry": 0.43, "Vzz_axis": "towards a neighbouring Cu", "isotope": "63Cu", "quadrupole_coupling_size_MHz": 13.1, "highest_NQR_line_MHz": 6.75}, "Zn1": {"Vzz_1e21_V_per_m2": -4.26, "asymmetry": 0.47, "isotope": "67Zn", "quadrupole_coupling_size_MHz": 12.6, "highest_NQR_line_MHz": 3.62}, "Zn2": {"Vzz_1e21_V_per_m2": 5.87, "asymmetry": 0.81, "isotope": "67Zn", "quadrupole_coupling_size_MHz": 17.3, "highest_NQR_line_MHz": 4.72}}}, "ground_state": {"method": "r²SCAN", "program": "dft", "energy_above_hull_meV_per_atom": 0, "magnetic_order": "none"}, "notes_on_the_results": {"notes": ["By Löwdin's projections, Cu's d orbitals hold 9.80 electrons, and dxy + dx²−y² − (dxz + dyz)/2 − dz² is 0.00, with z along the axis of Vzz. These counts move charge from anions to cations, so they compare only between sites with like neighbours, and to about 0.03 electron. A positive imbalance makes Vzz more positive, but uneven p orbitals, which aren't counted, often outweigh it.", "At Ba, Zn1 and Zn2, a coarser mesh of k-points may change the gradient by up to a quarter, or by 0.04 × 10²¹ V/m² where it is small.", "Where the asymmetry is near 1, Vzz's sign and axis say little."]}, "run_times": {"this_property": ["r²SCAN single point with electric field gradients (12 atoms, 864 k-points): 21 s on 16 vCPUs (AMD EPYC).", "r²SCAN single point with electric field gradients (12 atoms, 384 k-points): 38 s on 4 vCPUs (AMD EPYC).", "r²SCAN single point (12 atoms, 384 k-points): 50 s on 4 vCPUs (AMD EPYC).", "Together these used 11 vCPU-minutes."]}}